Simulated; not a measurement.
{"series": "on β-Si₃N₄(0001) with 6.0 NH₂ and 6.0 NH per nm²: M(acac)₂ binds at N–H and loses acac as Hacac", "what_changes": "the central atom M", "about": "These values are gathered from the members' own records, and the series may have further members that aren't given here. A pair of members is compared in the methods that have both. The methods disagree on it if two put it in opposite orders, each by more than any stated margin, and it's otherwise too close to tell if one is within that margin. Signs are counted likewise. A percentage is null where the mean size is within the margin. Agreement between methods doesn't show that they're right.", "quantities": [{"quantity": "the adsorption energy, in eV", "methods_and_checks": [{"for": ["Pd"], "about": "Plane-wave PAW DFT on slabs in VASP 6.6.1, with no zero-point terms. A learned potential proposed the structures, r²SCAN+rVV10 converged them, and any other method is a single point on those. This sort of step missed our check against measurements. Against 4 measured apparent activation energies, of silanes with silica's OH and of water with Al–CH₃, with zero-point terms added, r²SCAN+rVV10 was off by 0.27 eV on average (31% of their mean size), and too low in 2. On the same structures the error was 0.26 eV (30%) in HSE06-D3(BJ), 0.28 eV (33%) in rev-vdW-DF2, 0.48 eV (56%) in RPBE. Of 5 differences over 0.3 eV between those cases, r²SCAN+rVV10 had the right sign in 3, and was off by 0.45 eV (55%) on average. One reference was measured in supercritical CO₂, and one is our slope through two measured rates. No barrier of a metal precursor, or on a nitride, was checked. As a rough test of energies, one molecule's ligand exchanges in r²SCAN+rVV10 released this share of a whole cycle's measured heat, which includes the film's condensation: 72% for Al₂O₃. These checks, and any counts of repeated searches, are from calculations in our DFT code, another code. On our DFT code's structures for 81 cases, VASP's barriers and energies differed from that code's by a mean 0.016 eV in r²SCAN+rVV10 (1.4% of their mean size), by 0.009 eV or less in HSE06-D3(BJ) and RPBE (under 1%), and by 0.031 eV in rev-vdW-DF2 (3%). In the 38 quickest of 64 cases that were repeated whole, r²SCAN+rVV10's values differed by a median 0.013 eV (1%). But three of those searches ended with another path or site, and had values up to fourfold, or 1.5 eV, apart. RPBE has no dispersion term, so can put a state that dispersion binds, as it does a large adsorbed molecule, far too high. The methods' agreement is therefore also counted without it. A value “on a cluster” is a hybrid's on the slab, corrected to the named method on a cluster that is cut from it, and so isn't independent of that hybrid's."}, {"for": ["Pt"], "about": "Plane-wave PAW DFT on slabs in VASP 6.6.1, with no zero-point terms. A learned potential proposed the structures, r²SCAN+rVV10 converged them, and any other method is a single point on those. This sort of step missed our check against measurements. Against 4 measured apparent activation energies, of silanes with silica's OH and of water with Al–CH₃, with zero-point terms added, r²SCAN+rVV10 was off by 0.27 eV on average (31% of their mean size), and too low in 2. On the same structures the error was 0.26 eV (30%) in HSE06-D3(BJ), 0.28 eV (33%) in rev-vdW-DF2, 0.48 eV (56%) in RPBE. Of 5 differences over 0.3 eV between those cases, r²SCAN+rVV10 had the right sign in 3, and was off by 0.45 eV (55%) on average. One reference was measured in supercritical CO₂, and one is our slope through two measured rates. No barrier of a metal precursor, or on a nitride, was checked. As a rough test of energies, one molecule's ligand exchanges in r²SCAN+rVV10 released this share of a whole cycle's measured heat, which includes the film's condensation: 72% for Al₂O₃. These checks, and any counts of repeated searches, are from calculations in our DFT code, another code. On our DFT code's structures for 81 cases, VASP's barriers and energies differed from that code's by a mean 0.016 eV in r²SCAN+rVV10 (1.4% of their mean size), by 0.009 eV or less in HSE06-D3(BJ) and RPBE (under 1%), and by 0.031 eV in rev-vdW-DF2 (3%). In the 38 quickest of 64 cases that were repeated whole, r²SCAN+rVV10's values differed by a median 0.013 eV (1%). But three of those searches ended with another path or site, and had values up to fourfold, or 1.5 eV, apart. RPBE has no dispersion term, so can put a state that dispersion binds, as it does a large adsorbed molecule, far too high. The methods' agreement is therefore also counted without it."}], "members": [{"member": "Pd", "note": "Its own record lists a doubt. Its largest rise ends at a product far above its lowest.", "r²SCAN+rVV10": -1.06, "HSE06-D3(BJ)": -1.12, "rev-vdW-DF2": -0.93, "RPBE": 0.44, "ωB97M-V on a cluster": -1.11}, {"member": "Pt", "note": "Its own record lists a doubt.", "r²SCAN+rVV10": -1.09, "HSE06-D3(BJ)": -1.17, "rev-vdW-DF2": -0.96, "RPBE": 0.44}], "agreement": {"margin": 0.03, "all methods but RPBE and ωB97M-V on a cluster": {"on_each_member's_sign": {"agree": 2, "disagree": 0}, "on_each_pair's_order": {"agree": 0, "disagree": 0, "too_close_to_tell": 1}}, "all methods": {"on_each_member's_sign": {"agree": 0, "disagree": 2}, "on_each_pair's_order": {"agree": 0, "disagree": 0, "too_close_to_tell": 1}}, "HSE06-D3(BJ) against r²SCAN+rVV10": {"on_each_member's_sign": {"agree": 2, "disagree": 0}, "on_each_pair's_order": {"agree": 0, "disagree": 0, "too_close_to_tell": 1}, "mean_difference": -0.07, "mean_absolute_difference_as_percent_of_the_mean_size": 6.5, "mean_absolute_difference_in_changes_between_members_as_percent_of_their_mean_size": 66.7}, "rev-vdW-DF2 against r²SCAN+rVV10": {"on_each_member's_sign": {"agree": 2, "disagree": 0}, "on_each_pair's_order": {"agree": 0, "disagree": 0, "too_close_to_tell": 1}, "mean_difference": 0.13, "mean_absolute_difference_as_percent_of_the_mean_size": 12.1, "mean_absolute_difference_in_changes_between_members_as_percent_of_their_mean_size": 0.0}, "RPBE against r²SCAN+rVV10": {"on_each_member's_sign": {"agree": 0, "disagree": 2}, "on_each_pair's_order": {"agree": 0, "disagree": 0, "too_close_to_tell": 1}, "mean_difference": 1.52, "mean_absolute_difference_as_percent_of_the_mean_size": 140.9, "mean_absolute_difference_in_changes_between_members_as_percent_of_their_mean_size": 100.0}}}, {"quantity": "the reaction energy, in eV", "methods_and_checks": [{"for": ["Pd"], "about": "Plane-wave PAW DFT on slabs in VASP 6.6.1, with no zero-point terms. A learned potential proposed the structures, r²SCAN+rVV10 converged them, and any other method is a single point on those. This sort of step missed our check against measurements. Against 4 measured apparent activation energies, of silanes with silica's OH and of water with Al–CH₃, with zero-point terms added, r²SCAN+rVV10 was off by 0.27 eV on average (31% of their mean size), and too low in 2. On the same structures the error was 0.26 eV (30%) in HSE06-D3(BJ), 0.28 eV (33%) in rev-vdW-DF2, 0.48 eV (56%) in RPBE. Of 5 differences over 0.3 eV between those cases, r²SCAN+rVV10 had the right sign in 3, and was off by 0.45 eV (55%) on average. One reference was measured in supercritical CO₂, and one is our slope through two measured rates. No barrier of a metal precursor, or on a nitride, was checked. As a rough test of energies, one molecule's ligand exchanges in r²SCAN+rVV10 released this share of a whole cycle's measured heat, which includes the film's condensation: 72% for Al₂O₃. These checks, and any counts of repeated searches, are from calculations in our DFT code, another code. On our DFT code's structures for 81 cases, VASP's barriers and energies differed from that code's by a mean 0.016 eV in r²SCAN+rVV10 (1.4% of their mean size), by 0.009 eV or less in HSE06-D3(BJ) and RPBE (under 1%), and by 0.031 eV in rev-vdW-DF2 (3%). In the 38 quickest of 64 cases that were repeated whole, r²SCAN+rVV10's values differed by a median 0.013 eV (1%). But three of those searches ended with another path or site, and had values up to fourfold, or 1.5 eV, apart. RPBE has no dispersion term, so can put a state that dispersion binds, as it does a large adsorbed molecule, far too high. The methods' agreement is therefore also counted without it. A value “on a cluster” is a hybrid's on the slab, corrected to the named method on a cluster that is cut from it, and so isn't independent of that hybrid's."}, {"for": ["Pt"], "about": "Plane-wave PAW DFT on slabs in VASP 6.6.1, with no zero-point terms. A learned potential proposed the structures, r²SCAN+rVV10 converged them, and any other method is a single point on those. This sort of step missed our check against measurements. Against 4 measured apparent activation energies, of silanes with silica's OH and of water with Al–CH₃, with zero-point terms added, r²SCAN+rVV10 was off by 0.27 eV on average (31% of their mean size), and too low in 2. On the same structures the error was 0.26 eV (30%) in HSE06-D3(BJ), 0.28 eV (33%) in rev-vdW-DF2, 0.48 eV (56%) in RPBE. Of 5 differences over 0.3 eV between those cases, r²SCAN+rVV10 had the right sign in 3, and was off by 0.45 eV (55%) on average. One reference was measured in supercritical CO₂, and one is our slope through two measured rates. No barrier of a metal precursor, or on a nitride, was checked. As a rough test of energies, one molecule's ligand exchanges in r²SCAN+rVV10 released this share of a whole cycle's measured heat, which includes the film's condensation: 72% for Al₂O₃. These checks, and any counts of repeated searches, are from calculations in our DFT code, another code. On our DFT code's structures for 81 cases, VASP's barriers and energies differed from that code's by a mean 0.016 eV in r²SCAN+rVV10 (1.4% of their mean size), by 0.009 eV or less in HSE06-D3(BJ) and RPBE (under 1%), and by 0.031 eV in rev-vdW-DF2 (3%). In the 38 quickest of 64 cases that were repeated whole, r²SCAN+rVV10's values differed by a median 0.013 eV (1%). But three of those searches ended with another path or site, and had values up to fourfold, or 1.5 eV, apart. RPBE has no dispersion term, so can put a state that dispersion binds, as it does a large adsorbed molecule, far too high. The methods' agreement is therefore also counted without it."}], "members": [{"member": "Pd", "note": "Its own record lists a doubt. Its largest rise ends at a product far above its lowest.", "r²SCAN+rVV10": -0.05, "HSE06-D3(BJ)": -0.36, "rev-vdW-DF2": -0.08, "RPBE": 0.69}, {"member": "Pt", "note": "Its own record lists a doubt.", "r²SCAN+rVV10": -0.15, "HSE06-D3(BJ)": -0.51, "rev-vdW-DF2": -0.2, "RPBE": 0.57}], "agreement": {"margin": 0.03, "all methods but RPBE": {"on_each_member's_sign": {"agree": 2, "disagree": 0}, "on_each_pair's_order": {"agree": 1, "disagree": 0}}, "all methods": {"on_each_member's_sign": {"agree": 0, "disagree": 2}, "on_each_pair's_order": {"agree": 1, "disagree": 0}}, "HSE06-D3(BJ) against r²SCAN+rVV10": {"on_each_member's_sign": {"agree": 2, "disagree": 0}, "on_each_pair's_order": {"agree": 1, "disagree": 0}, "mean_difference": -0.335, "mean_absolute_difference_as_percent_of_the_mean_size": 335.0, "mean_absolute_difference_in_changes_between_members_as_percent_of_their_mean_size": 50.0}, "rev-vdW-DF2 against r²SCAN+rVV10": {"on_each_member's_sign": {"agree": 2, "disagree": 0}, "on_each_pair's_order": {"agree": 1, "disagree": 0}, "mean_difference": -0.04, "mean_absolute_difference_as_percent_of_the_mean_size": 40.0, "mean_absolute_difference_in_changes_between_members_as_percent_of_their_mean_size": 20.0}, "RPBE against r²SCAN+rVV10": {"on_each_member's_sign": {"agree": 0, "disagree": 2}, "on_each_pair's_order": {"agree": 1, "disagree": 0}, "mean_difference": 0.73, "mean_absolute_difference_as_percent_of_the_mean_size": 730.0, "mean_absolute_difference_in_changes_between_members_as_percent_of_their_mean_size": 20.0}}}]}